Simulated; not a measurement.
{"formula": "BaGaO(BO3)", "space_group": "Pccn", "property": "band gap under pressure", "method": {"name": "r²SCAN, from cells of slightly less and more volume with the shape and atoms relaxed, at 0 K", "program": "dft", "known_error": "In our tests of r²SCAN on nine mostly stiff crystals without moments, the gap's dE/d ln V was on average 1.0 eV from the measured one and its dE/dP 7 meV per GPa, though a soft crystal's error per GPa can be many times that."}, "notes": ["The remaining notes are on the crystal's structure and ground state.", "The gap in r²SCAN is typically 20 to 30% too narrow, by our tests."], "caution": "Some of these results are doubtful; see the notes after them.", "values": {"gap_slope_with_pressure_meV_per_GPa": null, "gap_slope_with_log_volume_eV": null, "least_direct_gap_slope_with_log_volume_eV": null, "hydrostatic_bulk_modulus_GPa": 61.8}, "structure": {"cell": {"a": 9.36, "b": 15.805, "c": 5.94}, "sites": [["Ba", "8e", 0.1146, 0.1458, 0.1218], ["Ga", "8e", 0.2439, 0.5559, 0.1266], ["B", "8e", 0.0266, 0.6435, 0.8698], ["O", "8e", 0.0848, 0.6211, 0.0764], ["O", "8e", 0.0968, 0.6237, 0.6712], ["O", "8e", 0.1014, 0.1847, 0.6359], ["O", "8e", 0.2238, 0.0105, 0.8779]], "relaxed_in": "r²SCAN", "starting_structure": "a guess, made by putting other elements into another crystal's structure, and relaxing or resizing it with learned potentials"}, "ground_state": {"method": "r²SCAN", "program": "dft", "energy_above_hull_meV_per_atom": 2, "band_gap_eV": 4.62, "magnetic_order": "none"}, "notes_on_the_results": {"notes": ["With 2% less and more volume (steps of 0.02 in ln V), and the shape and atoms relaxed, the pressure changes by +1.28 and −1.19 GPa, which is a bulk modulus of 61.8 GPa. Each 1% of volume changes a by −0.01%, b by 0.78% and c by 0.23%.", "The r²SCAN gap changes by +39 meV when squeezed and by −48 meV when stretched. Those make no single slope. The squeezed side alone gives a dE/d ln V of −1.94 eV and the stretched side −2.38, and neither counts as a result.", "The least direct gap changes by +39 meV when squeezed and by −48 meV when stretched. Those make no single slope. The squeezed side alone gives a dE/d ln V of −1.94 eV and the stretched side −2.38, and neither counts as a result."]}, "run_times": {"this_property": ["r²SCAN relaxation in a fixed cell, 8 runs (56 atoms, 48 k-points): from 51 s to 2.7 min (both of those: 4 steps) on 16 vCPUs (Intel Xeon), summing to 11 min.", "r²SCAN single point with band energies, 3 runs (56 atoms, 12 k-points, bands at 40 k-points): 30 to 67 s each on 16 vCPUs (Intel Xeon), summing to 2.4 min.", "Together these used 3.5 vCPU-hours."]}}